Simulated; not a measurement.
{"formula": "EuZn5", "space_group": "P6/mmm", "property": "pair of antisites", "of": {"defect": "Eu and Zn on each other's sites", "charge": 0}, "method": {"name": "r²SCAN supercell, relaxed in a fixed cell", "program": "dft", "known_error": "It wasn't checked against measurement; in our tests larger cells changed it by up to 0.52 eV, and may change it by more where the two atoms aren't neighbours or leave their sites."}, "notes": ["Two nearby atoms of unlike elements, from among Eu and Zn, were exchanged in an antiferromagnetic supercell of 48 atoms that repeats every 10.0 Å, and all atoms were relaxed in the fixed cell.", "An element's sites are numbered in the order in which the structure lists them.", "The remaining notes are on the crystal's structure and ground state.", "r²SCAN puts Eu's filled 4f levels too high, which narrows the gap of a compound of divalent Eu or closes it, and its volume can be 5% too small.", "r²SCAN can choose the wrong magnetic order in a metal."], "caution": "The crystal's structure or ground state is in some doubt; see the notes after the results.", "values": {"energy_to_exchange_two_nearby_atoms_eV": 3.02}, "structure": {"cell": {"a": 5.373, "c": 4.198}, "sites": [["Eu", "1a", 0, 0, 0], ["Zn", "2c", "1/3", "2/3", 0], ["Zn", "3g", 0.5, 0, 0.5]], "relaxed_in": "r²SCAN", "starting_structure": "a measured one from the Crystallography Open Database"}, "ground_state": {"method": "r²SCAN", "program": "dft", "energy_above_hull_meV_per_atom": 0, "magnetic_order": "antiferromagnetic"}, "notes_on_the_results": {"notes": ["The cheapest pair that stays exchanged is Eu–Zn2 (5.11 Å), whose exchange takes 3.02 eV.", "The mean distance to the atoms that were nearest to each site goes from 3.31 to 3.31 Å with Zn on Eu's site (18 Zn, which end at 2.51 to 4.47 Å) and from 2.65 to 3.29 Å with Eu on Zn2's site (8 Zn, which end at 2.87 to 4.21 Å). Those atoms are each site's nearest before the swap, and needn't be so afterwards. The distances that shorten by 0.4 Å or more, to under 3.6 Å, are 1 Eu–Eu from 3.41 to 2.96 Å, 1 Eu–Zn from 4.20 to 2.96 Å, 2 Zn–Zn from 3.11 to 2.54 Å, 2 Eu–Zn from 4.62 to 3.38 Å, 3 Zn–Zn from 3.41 to 2.64 Å, 1 Zn–Zn from 3.08 to 2.65 Å and 9 more, which may include new bonds. In all, 3 Zn and 1 Eu move by 1.2 to 2.9 Å.", "The exchanged atoms' moments: Eu +6.8 μB, against +6.8 on its own site. Each is counted in a sphere whose size follows the atom's shortest bond, so part of a change can come from that.", "A learned potential (PET-OMat) gave DFT its first guesses, and found no other low minimum by pushing the atoms around this pair, leaving aside any in which it goes back. Also relaxed: Eu–Zn2 (5.09 Å), 0.02 eV higher; Eu–Zn1 (5.22 Å), 0.43 eV higher. Part of that comparison is only on the relaxation's coarser k-points. Eu–Zn2 (3.41 Å), another Eu–Zn2 (3.41 Å) and Eu–Zn1 (3.10 Å) don't count, since on relaxing one of the two atoms goes back to its own site. But the exchange of Eu–Zn2 (3.41 Å) then leaves another defect, with an atom of Zn 2.6 Å from the nearest Zn site. That takes only about 2.1 eV, on the relaxation's k-points and with no further check, so the crystal may disorder more easily than its swap suggests.", "The remaining notes are on the crystal's structure and ground state.", "Its volume ends 5% smaller than in the measured structure from which it began, which is beyond the usual error.", "A non-collinear magnetic order, of which none was calculated, is likely to be lower.", "In its magnetic order, a distortion strains the crystal by up to 0.3%, which is averaged out in the structure that is given."]}, "run_times": {"this_property": ["The learned potential PET-OMat, relaxations of a supercell with an antisite pair, 2 runs (48 atoms, 3 defect positions): 28 to 59 s each on 16 vCPUs.", "r²SCAN relaxation in a fixed cell, 10 runs (48 atoms, 3×3×3 k-mesh, spin-polarised): from 88 s (4 steps) to 6.2 min (13 steps) on 16 vCPUs (AMD EPYC), summing to 34 min.", "r²SCAN single point, 9 runs (spin-polarised): from 65 s (48 atoms, 3×3×3 k-mesh) to 7.2 min (48 atoms, 192 k-points) on 16 vCPUs (AMD EPYC), summing to 22 min.", "r²SCAN single point (12 atoms, 108 k-points, spin-polarised): 14 s on 4 vCPUs (AMD EPYC).", "Together these used 15 vCPU-hours.", "Its runs, timed or not, include those on the perfect crystal."]}}